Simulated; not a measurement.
{"formula": "MgTi3S6", "space_group": "P-3m1", "property": "electric field gradients and quadrupole couplings", "method": {"name": "r²SCAN+rVV10", "program": "dft", "known_error": "In our tests on 74 crystals, none a known magnet or with a U, 83 quadrupole couplings lay typically 10% from the measured ones, but small ones can be far off, and in four salts with nearly degenerate d orbitals Fe's Mössbauer splittings were mostly 1.6 to 3 times too large."}, "notes": ["The gradients are for atoms at rest. Vzz is the tensor's principal value of largest size. A coupling is the size of eQVzz/h, for the isotope's tabulated quadrupole moment Q (Stone, IAEA, INDC(NDS)-0833, 2021). A site's number counts its element's sites in the structure's order.", "The gradients are those of the magnetic state, whose order, uneven filling of the orbitals or slight distortion can give a site a gradient or an asymmetry that the structure's symmetry forbids. Where it makes a site's atoms differ, the largest is given. An NQR line leaves out the hyperfine field of that order, which would split it.", "The remaining notes are on the crystal's structure and ground state.", "Without a U, r²SCAN+rVV10 can turn an insulating sulfide or selenide with moments into a metal, as r²SCAN did GaV₄S₈ in our tests, though most such metals had no gap in HSE06 either.", "r²SCAN+rVV10 can give a metal moments that are too large, or that the real one lacks, and can choose the wrong order."], "caution": "Some of these results are doubtful; see the notes after them.", "values": {"sites": {"Mg": {"Vzz_1e21_V_per_m2": -0.54, "asymmetry": 0.0, "isotope": "25Mg", "quadrupole_coupling_size_MHz": 2.61, "highest_NQR_line_MHz": 0.784}, "Ti1": {"Vzz_1e21_V_per_m2": -1.32, "asymmetry": 0.0, "Vzz_axis": "along c", "isotope": "49Ti", "quadrupole_coupling_size_MHz": 7.86, "highest_NQR_line_MHz": 1.68}, "Ti2": {"Vzz_1e21_V_per_m2": 0.16, "asymmetry": 0.0, "Vzz_axis": "along c", "isotope": "49Ti", "quadrupole_coupling_size_MHz": 0.965, "highest_NQR_line_MHz": 0.207}, "S1": {"Vzz_1e21_V_per_m2": 1.38, "asymmetry": 0.0, "isotope": "33S", "quadrupole_coupling_size_MHz": 2.32, "highest_NQR_line_MHz": 1.16}, "S2": {"Vzz_1e21_V_per_m2": -1.4, "asymmetry": 0.0, "isotope": "33S", "quadrupole_coupling_size_MHz": 2.35, "highest_NQR_line_MHz": 1.17}, "S3": {"Vzz_1e21_V_per_m2": 0.66, "asymmetry": 0.0, "isotope": "33S", "quadrupole_coupling_size_MHz": 1.11, "highest_NQR_line_MHz": 0.556}}}, "structure": {"cell": {"a": 3.481, "c": 17.582}, "sites": [["Mg", "1a", 0, 0, 0], ["Ti", "1b", 0, 0, 0.5], ["Ti", "2c", 0, 0, 0.182], ["S", "2d", "1/3", "2/3", 0.0886], ["S", "2d", "1/3", "2/3", 0.4215], ["S", "2d", "1/3", "2/3", 0.7454]], "relaxed_in": "r²SCAN+rVV10", "starting_structure": "a calculated one from the Materials Project"}, "ground_state": {"method": "r²SCAN+rVV10", "program": "dft", "energy_above_hull_meV_per_atom": 99, "magnetic_order": "ferromagnetic", "kind_of_order_is_decided_in_this_method": false}, "notes_on_the_results": {"notes": ["At Mg, S1, S2 and S3, a coarser mesh of k-points may change the gradient by up to a quarter, or by 0.04 × 10²¹ V/m² where it is small.", "The remaining notes are on the crystal's structure and ground state.", "The crystal's relaxation moved far from the starting structure.", "Learned potentials relaxed some other structures of this formula and put them higher, and DFT didn't calculate them, so one may still be lower.", "The magnetic order is undecided, since the lowest states are too close to rank with confidence."]}, "run_times": {"this_property": ["r²SCAN+rVV10 single point with electric field gradients, 2 runs (10 atoms, spin-polarised): 30 s (972 k-points) and 76 s (2,304 k-points) on 16 vCPUs (Intel Xeon)."]}}